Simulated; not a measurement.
{"formula": "Bi2CoTiO6", "space_group": "Pm", "property": "altermagnetism and spin splitting", "method": {"name": "r²SCAN+U (U = 2.3 eV on Co and 1.4 eV on Ti)", "program": "dft", "known_error": "Its classing of a given order agreed with a second analysis for all 137 antiferromagnets in our tests, so it is as sure as the calculated order and structure."}, "notes": ["The values leave out spin–orbit coupling.", "The remaining notes are on the crystal's structure and ground state.", "In our tests on oxides, the gap in r²SCAN with a U missed measured ones by 0.5 eV on average, and was about as often too wide as too narrow.", "With spin–orbit coupling a gap in r²SCAN+U is usually too narrow, so it needn't be nearer the real one than the gap without.", "r²SCAN+U can choose the wrong magnetic order, or give one to a crystal that really has none."], "structure": {"cell": {"a": 4.775, "b": 5.379, "c": 5.398, "beta": 91.08}, "sites": [["Bi", "1a", 0, 0, 0], ["Bi", "1b", 0.0402, 0.5, 0.546], ["Co", "1a", 0.4485, 0, 0.5591], ["Ti", "1b", 0.4376, 0.5, 0.0765], ["O", "1a", 0.8472, 0, 0.6255], ["O", "1b", 0.8069, 0.5, 0.0736], ["O", "2c", 0.2995, 0.258, 0.8271], ["O", "2c", 0.3113, 0.2625, 0.3163]], "relaxed_in": "r²SCAN+U (U = 2.3 eV on Co and 1.4 eV on Ti)", "starting_structure": "a calculated one from the Alexandria database"}, "values": {"is_altermagnet": false, "largest_spin_moment_within_a_sphere_μB": 2.51}, "ground_state": {"method": "r²SCAN+U", "program": "dft", "energy_above_hull_meV_per_atom": 45, "magnetic_order": "antiferromagnetic"}, "notes_on_the_results": {"notes": ["In the calculated order, spins are opposed in all of the Co–Co pairs at 4.78 Å and in all at 5.38 Å. The real crystal's pattern can be another.", "It isn't an altermagnet, since a translation takes one spin's atoms to the other's, which makes the two spins' bands the same at every k-point. None of the orders that were searched is one."]}}